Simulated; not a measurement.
{"formula": "Yb2Zn(SO4)2(TeO3)2", "space_group": "P-1", "property": "orbital make-up of the electronic states", "method": {"name": "r²SCAN, with Löwdin's projections of the states", "program": "our DFT code", "known_error": "In our tests on 61 crystals, our DFT code and VASP agreed within 0.05 eV on a centre and 1 point on a share nine times in ten, but another choice of orbitals often changes a share by 10 to 60% of itself, and typically moves a centre by 0.1 eV, or by 0.3 for an early metal's d and 0.7 for a metal's p."}, "notes": ["Our DFT code projects the states on free atoms' orbitals, made orthogonal by Löwdin's method, and our own script averages over energy, so counts and shares are approximate.", "A shell's centre is the mean energy of the middle 80% of its filled states, over all its element's atoms, and its marks are the means around their 10% and 90% points. Its count includes its share of the bonds, so a formally empty shell has one too.", "What a shell has below the lowest energy that is counted, as in the 2s bands of N, O and F, is left out, so its count can be short.", "In our tests against measurement (in arXiv:1505.05245 and arXiv:2007.11150), r²SCAN put the d states of Zn and Cd 1.6 to 3.2 eV too high.", "Energies are from the valence-band top, and states are counted down to −12 eV, or −17 for Zn 3d and Te 5s. A shell may have gaps between its marks, so its centre is a mean and needn't be a level. Weight in a distant band can pull a mark far out, and the centre too.", "The shares of the highest filled and the lowest empty state are means over any states that are degenerate with them. Those within 0.3 eV can differ, since a flatter band nearby can outweigh that state.", "The rest of the states lies in shells that aren't named, such as most elements' outer s, or in no orbital, as between the atoms. Most metals' empty p shells aren't projected on, so their neighbours' counts and shares take in part of that weight.", "The d shell of Yb is wide enough to take in part of the neighbours' states, so its weight in the filled states can be too high.", "These states are calculated without spin–orbit coupling, which would split Te 5p and Yb 4f.", "The remaining notes are on the crystal's structure and ground state.", "r²SCAN binds trivalent Yb too weakly, by about 0.6 eV for each Yb atom beyond its usual error, and divalent YbCl₂ by 0.4, in our tests against measurement. It also puts Yb's filled 4f levels too high, which narrows the gap of a compound of divalent Yb or closes it.", "Beside the open 4f shell of trivalent Ce, Eu or Yb, the gap in r²SCAN usually opens at the 4f levels, and was 4 to 8 times too narrow in our tests on five oxides.", "With spin–orbit coupling a gap in r²SCAN is usually too narrow, so it needn't be nearer the real one than the gap without.", "r²SCAN can choose the wrong magnetic order, or give one to a crystal that really has none."], "caution": "The crystal's structure or ground state is in some doubt; see the notes after the results.", "values": {"filled_shells": {"Yb 5d": {"electrons_per_atom": 1.2, "centre_eV": -3.7, "lower_mark_eV": -7.8, "upper_mark_eV": -1.0}, "Yb 4f": {"electrons_per_atom": 13.0, "centre_eV": -1.35, "lower_mark_eV": -2.4, "upper_mark_eV": -0.3}, "Zn 3d": {"electrons_per_atom": 9.9, "centre_eV": -3.87, "lower_mark_eV": -5.0, "upper_mark_eV": -1.7}, "Te 5s": {"electrons_per_atom": 1.3, "centre_eV": -7.92, "lower_mark_eV": -9.6, "upper_mark_eV": -1.1}, "Te 5p": {"electrons_per_atom": 1.9, "centre_eV": -3.84, "lower_mark_eV": -5.5, "upper_mark_eV": -1.0}, "S 3p": {"electrons_per_atom": 1.2, "centre_eV": -6.35, "lower_mark_eV": -6.8, "upper_mark_eV": -3.7}, "O 2p": {"electrons_per_atom": 4.9, "centre_eV": -2.72, "lower_mark_eV": -6.6, "upper_mark_eV": -0.5}}, "shares_within_0.3_eV_of_the_valence_band_top_percent": {"O 2p": 52, "Yb 4f": 38, "Zn 3d": 6, "Te 5p": 1, "Te 5s": 1, "the rest": 2}, "shares_within_0.3_eV_of_the_conduction_band_bottom_percent": {"Yb 4f": 92, "O 2p": 7, "the rest": 1}, "shares_of_the_highest_filled_state_percent": {"O 2p": 50, "Yb 4f": 40, "Zn 3d": 7, "the rest": 1}, "shares_of_the_lowest_empty_state_percent": {"Yb 4f": 96, "O 2p": 2, "Te 5p": 1, "the rest": 1}, "other_spins_edge_below_the_valence_band_top_eV": 0.04, "other_spins_edge_above_the_conduction_band_bottom_eV": 3.78, "top_and_bottom_have_opposite_spins": false}, "structure": {"cell": {"a": 5.414, "b": 8.092, "c": 8.06, "alpha": 112.76, "beta": 107.37, "gamma": 96.89}, "sites": [["Yb", "2i", 0.338, 0.2673, 0.4723], ["Zn", "1a", 0, 0, 0], ["Te", "2i", 0.3685, 0.7316, 0.8465], ["S", "2i", 0.0821, 0.7824, 0.2731], ["O", "2i", 0.0422, 0.2211, 0.9183], ["O", "2i", 0.054, 0.8006, 0.7607], ["O", "2i", 0.1264, 0.3136, 0.6864], ["O", "2i", 0.2058, 0.9748, 0.4276], ["O", "2i", 0.2952, 0.683, 0.2711], ["O", "2i", 0.3649, 0.5715, 0.6026], ["O", "2i", 0.3961, 0.0827, 0.1641]], "relaxed_in": "r²SCAN", "starting_structure": "a calculated one from the Materials Project"}, "ground_state": {"method": "r²SCAN", "program": "our DFT code", "energy_above_hull_meV_per_atom": 0, "magnetic_order": "ferromagnetic", "kind_of_order_is_decided_in_this_method": false}, "notes_on_the_results": {"notes": ["The remaining notes are on the crystal's structure and ground state.", "The magnetic order is undecided, since the lowest states are too close to rank with confidence."]}, "run_times": {"this_property": ["Our DFT code, r²SCAN single point with density of states (21 atoms, 120 k-points, 704-point k-mesh for the density of states, spin-polarised): 4.0 min on 16 vCPUs (AMD EPYC)."]}}